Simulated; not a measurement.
{"formula": "Ca3Ni2Si2", "space_group": "Pbcm", "property": "electric field gradients and quadrupole couplings", "method": {"name": "r²SCAN", "program": "our DFT code", "known_error": "In our tests on 74 crystals, 83 quadrupole couplings of various elements lay typically 10% from the measured ones, and within 25% four times in five, though small ones can be far off."}, "notes": ["The gradients are for atoms at rest. Vzz is the tensor's principal value of largest size. A coupling is the size of eQVzz/h, for the isotope's tabulated quadrupole moment Q (Stone, IAEA, INDC(NDS)-0833, 2021). A site's number counts its element's sites in the structure's order.", "The gradient at Ni is less sure than the known error says. In our repeats of gradients over 0.3 × 10²¹ V/m² that passed our other checks, our DFT code's and VASP's sizes differed by over a quarter at 17 of 48 sites of Ni and 12 of 44 of Ir, against 4% of all others."], "caution": "Some of these results are doubtful; see the notes after them.", "structure": {"cell": {"a": 5.59, "b": 7.841, "c": 12.647}, "sites": [["Ca", "4d", 0.1518, 0.2358, 0.25], ["Ca", "8e", 0.369, 0.6151, 0.6035], ["Ni", "8e", 0.1162, 0.522, 0.0837], ["Si", "4c", 0.0958, 0.25, 0], ["Si", "4d", 0.3153, 0.5836, 0.25]], "relaxed_in": "r²SCAN", "starting_structure": "a calculated one from the Alexandria database"}, "values": {"sites": {"Ca1": {"Vzz_1e21_V_per_m2": -2.62, "asymmetry": 0.93, "Vzz_axis": "at 24° to its shortest bond (to Si)", "isotope": "43Ca", "quadrupole_coupling_size_MHz": 2.58, "highest_NQR_line_MHz": 0.501}, "Ca2": {"Vzz_1e21_V_per_m2": 3.84, "asymmetry": 0.96, "Vzz_axis": "at 82° to its shortest bond (to Ni)", "isotope": "43Ca", "quadrupole_coupling_size_MHz": 3.79, "highest_NQR_line_MHz": 0.732}, "Ni": {"Vzz_1e21_V_per_m2": 4.47, "asymmetry": 0.56, "isotope": "61Ni", "quadrupole_coupling_size_MHz": 17.5, "highest_NQR_line_MHz": 9.21}, "Si1": {"Vzz_1e21_V_per_m2": -2.26, "asymmetry": 0.09}, "Si2": {"Vzz_1e21_V_per_m2": -1.52, "asymmetry": 0.05}}}, "ground_state": {"method": "r²SCAN", "program": "our DFT code", "energy_above_hull_meV_per_atom": 15, "magnetic_order": "none"}, "notes_on_the_results": {"notes": ["At Ni, Si1 and Si2, a coarser mesh of k-points may change the gradient by up to a quarter, or by 0.04 × 10²¹ V/m² where it is small.", "Where the asymmetry is near 1, Vzz's sign and axis say little."]}, "run_times": {"this_property": ["Our DFT code, r²SCAN single point with electric field gradients, 2 runs (28 atoms): 19 s (180 k-points) and 36 s (108 k-points) on 16 vCPUs."]}}